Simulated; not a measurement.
{"formula": "CaGeN2", "space_group": "I-42d", "property": "Raman spectrum", "method": {"name": "harmonic modes at Γ, from force constants, Born charges and Raman tensors by perturbation theory in r²SCAN, with Placzek's formula for a powder's areas at 532 nm and 300 K, off resonance", "program": "The DFT code, with our own scripts for the modes, their symmetries and their areas", "known_error": "In our tests on 40 insulators, half of 110 measured Raman lines were met within 1.4%, and nine in ten within 7%; the line of largest area was the one that is measured strongest in 8 of 10 crystals (whose spectra we took from memory), and no efficiency was set against a measured one."}, "notes": ["Strongest means of largest area. Widths aren't calculated, and a narrow line may stand taller.", "Only a few kinds of bond are examined in naming a mode's motion, so it may also stretch others.", "Wavevectors q are in the reciprocal axes of the conventional cell.", "The remaining notes are on the crystal's structure and ground state.", "A real form can lie above another if it is made at high pressure or temperature. DFT can also misrank two forms, as r²SCAN puts rutile above anatase, and hcp Co above bcc.", "The gap in r²SCAN is typically 20 to 30% too narrow, by our tests."], "caution": "Some of these results are doubtful; see the notes after them.", "values": {"lines_allowed_by_symmetry": 13, "strongest_line_cm-1": 541, "strongest_line_percent_of_area": 63, "strongest_line_efficiency_1e-9_per_cm_per_sr": 290, "total_efficiency_1e-9_per_cm_per_sr": 460, "lines": [{"frequency_cm-1": 145, "symmetry": "B2", "area_percent_of_strongest": 3, "kinetic_energy_and_motion": "Ca 71%, Ge 16%"}, {"frequency_cm-1": 189, "symmetry": "B1", "area_percent_of_strongest": 4, "kinetic_energy_and_motion": "Ca 100%"}, {"frequency_cm-1": 239, "symmetry": "E", "area_percent_of_strongest": 6, "kinetic_energy_and_motion": "Ca 63%, Ge 28%"}, {"frequency_cm-1": 262, "symmetry": "E", "area_percent_of_strongest": "<1", "kinetic_energy_and_motion": "Ca 79%, N 17%"}, {"frequency_cm-1": 287, "symmetry": "E", "area_percent_of_strongest": 13, "kinetic_energy_and_motion": "N 71%, Ca 24%"}, {"frequency_cm-1": 303, "symmetry": "E", "area_percent_of_strongest": 10, "kinetic_energy_and_motion": "Ge 84%"}, {"frequency_cm-1": 304, "symmetry": "B1", "area_percent_of_strongest": 5, "kinetic_energy_and_motion": "Ge 98%"}, {"frequency_cm-1": 355, "symmetry": "B2", "area_percent_of_strongest": 4, "kinetic_energy_and_motion": "N 73%, Ge 26%"}, {"frequency_cm-1": 541, "symmetry": "A1", "area_percent_of_strongest": 100, "kinetic_energy_and_motion": "N 100%"}, {"frequency_cm-1": 559, "symmetry": "E", "area_percent_of_strongest": 2, "kinetic_energy_and_motion": "N 78%, Ge 21%; stretches Ge–N"}, {"frequency_cm-1": 623, "symmetry": "B1", "area_percent_of_strongest": 1, "kinetic_energy_and_motion": "N 98%"}, {"frequency_cm-1": 703, "symmetry": "B2", "area_percent_of_strongest": 7, "kinetic_energy_and_motion": "N 94%; stretches Ge–N"}, {"frequency_cm-1": 752, "symmetry": "E", "area_percent_of_strongest": 3, "kinetic_energy_and_motion": "N 94%; stretches Ge–N"}], "optical_modes_by_where_symmetry_allows_them": {"Raman": "A1 + 3B1", "Raman and infrared": "3B2 + 6E", "neither Raman nor infrared": "2A2"}, "mean_electronic_permittivity": 5.19}, "structure": {"cell": {"a": 5.419, "c": 7.157}, "sites": [["Ca", "4a", 0, 0, 0], ["Ge", "4b", 0, 0, 0.5], ["N", "8d", 0.3295, 0.25, 0.125]], "relaxed_in": "r²SCAN", "starting_structure": "a calculated one from the Materials Project"}, "ground_state": {"method": "r²SCAN", "program": "dft", "energy_above_hull_meV_per_atom": 7, "magnetic_order": "none"}, "notes_on_the_results": {"notes": ["In the vibration at 541 cm⁻¹, with the largest move of an atom taken as 0.1 Å, the first-order changes of length include +0.05 Å for Ge–N (1.87 Å long) and −0.07 Å for Ca–N (2.41 Å long).", "Polar modes are given at their transverse frequencies, with only the Raman area that is scattered within about 15 cm⁻¹ of those. Their longitudinal and oblique waves scatter at other frequencies, up to 822 cm⁻¹, and are left out of the lines, the total and the shares.", "Its harmonic spectrum, by frozen waves, has a mode of 39i cm⁻¹ at the zone-boundary point q = (0, 0, 1), so the crystal may distort at 0 K, and all of this is for the undistorted structure.", "The remaining notes are on the crystal's structure and ground state.", "The crystal lies 7 meV per atom above another structure of this formula, one from our own calculations in space group Pca2_1."]}, "run_times": {"this_property": ["r²SCAN DFPT Γ-point phonons, permittivity and Born charges with their ground state (8 atoms, 5×5×5 k-mesh, further k-points of its own for the field's response): 15 s on 16 vCPUs (AMD EPYC).", "r²SCAN DFPT Raman tensors and χ⁽²⁾ with their ground state (8 atoms, 3×3×3 k-mesh, 5×5×5 k-mesh for the density and further k-points of its own for the field's response): 21 s on 16 vCPUs (AMD EPYC).", "Together these used 9.6 vCPU-minutes."]}}